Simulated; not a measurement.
{"formula": "Sr4InP", "space_group": "C2/c", "property": "relaxed structure and formation energy", "method": {"name": "r²SCAN", "program": "dft", "known_error": "On alloys and other crystals with few anions or none in our tests, it missed measured formation enthalpies by 0.05 eV per atom and volumes by 1.5% on average. Its competing phases and elements may have used any of our builds. Put on one zero, their energies agreed within 0.13 meV per atom in nine of ten, but about one magnetic run in fifty ended in another state."}, "notes": ["A learned potential took the relaxation's first steps, and DFT finished it. No distortion of lower symmetry was looked for, except any that an order of spins or orbitals brings, so the crystal may be unstable against one.", "The hull is built from a list of measured and predicted phases of these elements, in the same method. Most of those were relaxed by a learned potential and then loosely by DFT, which in a few left the potential's cell as it was.", "The states at the Fermi level are averaged over about 0.1 eV.", "A label such as Sr1 counts that element's sites, in the structure's order.", "Our list of phases has no other structure of this formula, so none was compared."], "caution": "Some of these results are doubtful; see the notes after them.", "structure": {"cell": {"a": 9.018, "b": 13.798, "c": 7.593, "beta": 105.1}, "sites": [["Sr", "8f", 0.1019, 0.1589, 0.0247], ["Sr", "8f", 0.2075, 0.4268, 0.4437], ["In", "4e", 0, 0.6394, 0.25], ["P", "4e", 0, 0.0044, 0.25]], "relaxed_in": "r²SCAN", "before_relaxation": {"source": "a calculated one from the Alexandria database", "space_group": "C2/c", "cell": {"a": 9.094, "b": 13.79, "c": 7.561, "beta": 105.32}, "sites": [["Sr", "8f", 0.1019, 0.1592, 0.0266], ["Sr", "8f", 0.2082, 0.4253, 0.4393], ["In", "4e", 0, 0.6378, 0.25], ["P", "4e", 0, 0.0042, 0.25]]}}, "values": {"formation_energy_eV_per_atom": -0.696, "energy_above_hull_meV_per_atom": 60, "cohesive_energy_eV_per_atom": 2.86, "band_gap_eV": 0.0, "states_at_fermi_level_per_eV_per_atom": 0.22, "unenhanced_sommerfeld_coefficient_mJ_per_K2_per_mol_of_atoms": 0.51, "density_g_per_cm3": 3.61, "volume_Å3_per_atom": 38.01, "magnetic_order": "ferrimagnetic", "kind_of_order_is_decided_in_this_method": false, "net_moment_μB_per_formula_unit": 0.0, "dimensions_of_bonding": 3, "is_polar": false, "nearest_neighbours_Å": {"Sr–P": 3.02, "Sr–In": 3.46}, "neighbours": {"Sr1": "2 P at 3.02 and 3.04 Å (78° apart) and 2 In at 3.46 and 3.56 Å", "Sr2": "2 P at 3.17 and 3.51 Å and 2 In at 3.47 and 3.58 Å", "In": "8 Sr at 3.46 to 3.58 Å", "P": "8 Sr at 3.02 to 3.51 Å [distorted PSr₈ square antiprism]"}, "shortest_distances_of_other_pairs_Å": {"Sr–Sr": 3.61}, "lowest_mixture_of_other_formulas": [{"formula": "Sr28In11", "space_group": "Imm2", "share_of_atoms": 0.471, "formation_energy_eV_per_atom": -0.388, "structure_is_from": "the Materials Project"}, {"formula": "Sr5P3", "space_group": "P6_3/mcm", "share_of_atoms": 0.444, "formation_energy_eV_per_atom": -1.198, "structure_is_by_analogy": true}, {"formula": "Sr3In2", "space_group": "C2/c", "share_of_atoms": 0.085, "formation_energy_eV_per_atom": -0.484, "structure_is_by_analogy": true}], "energy_above_that_mixture_meV_per_atom": 60}, "notes_on_the_results": {"notes": ["The formation energy is relative to fcc Sr (ferromagnetic in r²SCAN, unlike the real metal; the moments lower that metal by about 8 meV per Sr atom), tetragonal In and black P (measured enthalpies usually start from red P or else from white P, which lies higher).", "The magnetic order is undecided, since the lowest states are too close to rank with confidence. DFT often gives a metal weak moments that the real one lacks, so this one's may not be real.", "It has no gap, as the valence and conduction bands overlap, by at least 0.38 eV."]}, "run_times": {"relaxation_and_ground_state": ["The learned potential PET-MAD, first guess at the structure, which DFT may not use (12 atoms): 17 s on 4 vCPUs (AMD EPYC).", "r²SCAN single point, 2 runs (12 atoms): 13 s (80 k-points, light settings) and 26 s (3×3×3 k-mesh, spin-polarised) on 4 vCPUs (AMD EPYC).", "r²SCAN single point, 8 runs (spin-polarised, light settings): from 9 s (12 atoms, 80 k-points) to 55 s (24 atoms, 48 k-points) on 16 vCPUs (AMD EPYC), summing to 3.9 min.", "r²SCAN relaxation, 3 runs (12 atoms): from 25 s (216 k-points, 4 steps) to 62 s (216 k-points, spin-polarised, 2 steps) on 16 vCPUs (AMD EPYC), summing to 2.5 min.", "r²SCAN single point with band energies, 2 runs (12 atoms, 216 k-points, spin-polarised): 69 s (bands at 159 k-points) and 70 s (bands at 15 k-points) on 16 vCPUs (AMD EPYC).", "Together these used 2.4 vCPU-hours."]}}